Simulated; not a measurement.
{"formula": "BaCu2SnSe3S", "space_group": "P1", "property": "band gap under pressure", "method": {"name": "r²SCAN+rVV10, from cells of slightly less and more volume with the shape and atoms relaxed, at 0 K", "program": "dft", "known_error": "In our tests of r²SCAN on nine mostly stiff crystals without moments, the gap's dE/d ln V was on average 1.0 eV from the measured one and its dE/dP 7 meV per GPa, though a soft crystal's error per GPa can be many times that."}, "notes": ["The slopes leave out spin–orbit coupling, which can change them.", "The remaining notes are on the crystal's structure and ground state.", "r²SCAN+rVV10 puts Cu's and Ag's filled d levels too high, so such a compound's gap is typically 0.6 to 1.1 eV too narrow, and can close."], "caution": "The crystal's structure or ground state is in some doubt; see the notes after the results.", "structure": {"cell": {"a": 6.521, "b": 6.429, "c": 6.501, "alpha": 60.07, "beta": 60.65, "gamma": 78.35}, "sites": [["Ba", "1a", 0, 0, 0], ["Cu", "1a", 0.3842, 0.7871, 0.3246], ["Cu", "1a", 0.6174, 0.2176, 0.5267], ["Sn", "1a", 0.4935, 0.4871, 1.0019], ["Se", "1a", 0.1437, 0.4969, 0.4133], ["Se", "1a", 0.4964, 0.8526, 0.582], ["Se", "1a", 0.8414, 0.4907, 0.0769], ["S", "1a", 0.4998, 0.1378, 0.9413]], "relaxed_in": "r²SCAN+rVV10", "starting_structure": "a calculated one from the Open Quantum Materials Database"}, "values": {"gap_slope_with_pressure_meV_per_GPa": 66.7, "gap_slope_with_log_volume_eV": -2.35, "least_direct_gap_slope_with_log_volume_eV": -2.35, "hydrostatic_bulk_modulus_GPa": 35.3}, "ground_state": {"method": "r²SCAN+rVV10", "program": "dft", "energy_above_hull_meV_per_atom": 35, "band_gap_eV": 0.98, "band_gap_with_spin_orbit_eV": 0.98, "magnetic_order": "none"}, "notes_on_the_results": {"notes": ["With 2% less and more volume (steps of 0.02 in ln V), and the shape and atoms relaxed, the pressure changes by +0.73 and −0.68 GPa, which is a bulk modulus of 35.3 GPa. Each 1% of volume changes a by 0.47%, b by 0.27% and c by 0.13%, and the angles too.", "The r²SCAN+rVV10 gap changes by +50 meV when squeezed and by −44 meV when stretched, so dE/d ln V is −2.35 eV and dE/dP is 66.7 meV per GPa.", "The gap stays direct, so the least direct gap has nearly the same slope.", "The remaining notes are on the crystal's structure and ground state.", "The crystal's relaxation moved far from the starting structure."]}, "run_times": {"this_property": ["r²SCAN+rVV10 relaxation in a fixed cell, 11 runs (8 atoms, 6×6×6 k-mesh): from 16 s (1 step) to 52 s (5 steps) on 16 vCPUs (AMD EPYC), summing to 6.8 min.", "r²SCAN+rVV10 single point with band energies, 3 runs (8 atoms): from 15 s (4×4×4 k-mesh, bands at 119 k-points) to 18 s (5×5×5 k-mesh, bands at 106 k-points) on 16 vCPUs (AMD EPYC), summing to 49 s.", "Together these used 2.0 vCPU-hours."]}}